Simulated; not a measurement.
{"formula": "Li2PbThS4", "space_group": "P2/m", "property": "refractive index and optical absorption", "method": {"name": "r²SCAN by independent particles, moved to HSE06's gap, without excitons, local fields, phonons or spin–orbit coupling", "program": "dft", "known_error": "In our tests on 54 crystals with direct gaps over 1.2 eV, it missed the refractive index measured below the gap by 3% on average, while Abbe numbers were about a quarter too high, and absorption near the edge was often only half the measured."}, "notes": ["If p, d or f levels of Pb form a band edge, spin–orbit coupling mixes them, which can brighten a weak or forbidden transition, though not one that parity forbids, and can shrink the spread between polarisations.", "The onsets share the error of HSE06's gap. In our tests on 150 semiconductors to which it gave 1 to 4 eV, HSE06 missed the measured gap by 0.3 eV on average, and was up to about 1 eV too narrow in ionic ones.", "Coordinates of k are in the reciprocal axes of the conventional cell."], "caution": "The crystal's structure or ground state is in some doubt; see the notes after the results.", "values": {"refractive_index_at_long_wavelengths": 2.55, "electronic_permittivity": 6.49, "refractive_index_at_589_nm": 2.73, "refractive_index_at_589_nm_by_polarisation": {"perpendicular to the bc plane": 2.6, "along b": 2.76, "along c": 2.82}, "birefringence_at_long_wavelengths": 0.171, "birefringence_at_589_nm": 0.213, "abbe_number": null, "onset_of_direct_absorption_at_1_per_μm_eV": 3.18, "onset_above_band_gap_eV": 1.02, "onset_of_direct_absorption_at_10_per_μm_eV": 3.63, "direct_absorption_at_589_nm_per_μm": 0, "efficiency_of_an_ideal_solar_cell_0.5_μm_thick_by_direct_absorption_percent": 3.2}, "structure": {"cell": {"a": 6.621, "b": 4.106, "c": 7.145, "beta": 110.15}, "sites": [["Li", "1a", 0, 0, 0], ["Li", "1f", 0, 0.5, 0.5], ["Pb", "1e", 0.5, 0.5, 0], ["Th", "1g", 0.5, 0, 0.5], ["S", "2m", 0.2408, 0, 0.7291], ["S", "2n", 0.2442, 0.5, 0.263]], "relaxed_in": "r²SCAN", "starting_structure": "a calculated one from the Alexandria database"}, "ground_state": {"method": "r²SCAN", "program": "dft", "energy_above_hull_meV_per_atom": 60, "magnetic_order": "none"}, "notes_on_the_results": {"notes": ["Every transition is moved up by 0.33 eV, which makes the least direct gap 2.45 eV, as in HSE06. The band gap in HSE06 is 2.15 eV, and without phonons nothing is absorbed between the two.", "The transition across r²SCAN's least direct gap, at the zone-boundary point k = (0.5, 0, −0.5), is forbidden or nearly so: its Kane energy 2|p|²/m is under 0.01 eV. The first transition at that point whose mean Kane energy is 1 eV or more lies 1.58 eV higher.", "Direct absorption that is under 1 per μm, but can still matter in a thick piece, begins at the least direct gap of 2.45 eV.", "Some polarisation reaches 1 per μm at 3.16 eV, and at 3.35 eV all of them do, a spread of 0.18 eV. The first polarisation lies at 51° from c and the last at 24° from a, 83° apart.", "Up to 9 eV, the mean ε₂, smoothed by 0.1 eV, has a peak of 13 at 5.0 eV.", "The mean index rises by 0.1623 from 656 to 486 nm, for an Abbe number of 10.7, which doesn't count, since the crystal absorbs at or near those wavelengths.", "Sunlight (AM1.5G) offers 11.4 mA/cm² above the band gap of 2.15 eV, of which a film 500 nm thick on a mirror, with no reflection at its front, absorbs 1.9 by direct transitions. With only the radiative loss of a perfect absorber with that gap, a film's efficiency would be 3.2%. With so indirect a gap a real film also absorbs with a phonon's help, as silicon does, and could be far more efficient.", "The remaining notes are on the crystal's structure and ground state.", "Spin–orbit coupling narrows the gap in r²SCAN little, if at all. In our tests on such compounds of Pb, Bi or Po, that gap was typically 20 to 30% narrower than HSE06's, which may itself be too wide."]}, "run_times": {"this_property": ["HSE06 single point with band energies (8 atoms, 54 k-points, bands at 5 k-points): 6 s on 16 vCPUs (AMD EPYC).", "r²SCAN single point with independent-particle optics (8 atoms, 96 k-points, 48-point k-mesh for the optics, 75 bands, k·p interpolation between the k-points): 73 s on 4 vCPUs (Intel Xeon).", "r²SCAN single point with independent-particle optics (8 atoms, 96 k-points, 1 k-point for the optics, 27 empty bands): 23 s on 4 vCPUs (Intel Xeon).", "Together these used 8.0 vCPU-minutes."]}}